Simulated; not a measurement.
{"formula": "Ca2GaRhO6", "space_group": "P2_1/c", "property": "relaxed structure and formation energy", "method": {"name": "r²SCAN", "program": "dft", "known_error": "On oxides and halides in our tests, it missed measured formation enthalpies by 0.07 eV per atom and volumes by 1% on average. Its competing phases and elements may have used one too. Put on one zero, their energies agreed within 0.13 meV per atom in nine of ten, but about one magnetic run in fifty ended in another state."}, "notes": ["A learned potential took the relaxation's first steps, and DFT finished it. No distortion of lower symmetry was looked for, except any that an order of spins or orbitals brings, so the crystal may be unstable against one.", "The hull is built from a list of measured and predicted phases of these elements, in the same method. Most of those were relaxed by a learned potential and then loosely by DFT, which in a few left the potential's cell as it was.", "In our tests the cohesive energies of 22 transition metals missed by 0.4 eV per atom on average, and a compound carries its elements' errors in proportion.", "The states at the Fermi level are averaged over about 0.1 eV.", "A label such as O1 counts that element's sites, in the structure's order.", "The formation energy is relative to fcc Ca, α-Ga, fcc Rh and O₂ molecules.", "Our list of phases has no other structure of this formula, so none was compared.", "Without a U, r²SCAN can turn an insulating oxide or halide with moments into a metal.", "The calculation leaves out spin–orbit coupling, which is strong on Rh, and can change or remove the moments, and with them the order and any gap.", "r²SCAN can give a metal moments that are too large, or that the real one lacks, and can choose the wrong order."], "caution": "Some of these results are doubtful; see the notes after them.", "structure": {"cell": {"a": 5.338, "b": 5.472, "c": 9.277, "beta": 125.03}, "sites": [["Ca", "4e", 0.2607, 0.0526, 0.749], ["Ga", "2a", 0, 0, 0], ["Rh", "2d", 0.5, 0, 0.5], ["O", "4e", 0.1625, 0.0233, 0.2495], ["O", "4e", 0.249, 0.7032, 0.0436], ["O", "4e", 0.3443, 0.2055, 0.0467]], "relaxed_in": "r²SCAN", "before_relaxation": {"source": "a calculated one from the Alexandria database", "space_group": "P2_1/c", "cell": {"a": 5.408, "b": 5.554, "c": 9.397, "beta": 125.04}, "sites": [["Ca", "4e", 0.2615, 0.0553, 0.7486], ["Ga", "2a", 0, 0, 0], ["Rh", "2d", 0.5, 0, 0.5], ["O", "4e", 0.157, 0.0259, 0.2494], ["O", "4e", 0.2477, 0.7028, 0.0469], ["O", "4e", 0.3494, 0.2042, 0.0491]]}}, "values": {"formation_energy_eV_per_atom": -2.121, "energy_above_hull_meV_per_atom": 37, "cohesive_energy_eV_per_atom": 5.07, "band_gap_eV": 0.0, "states_at_fermi_level_per_eV_per_atom": 0.35, "unenhanced_sommerfeld_coefficient_mJ_per_K2_per_mol_of_atoms": 0.82, "density_g_per_cm3": 5.22, "volume_Å3_per_atom": 11.1, "magnetic_order": "ferromagnetic", "kind_of_order_is_decided_in_this_method": false, "net_moment_μB_per_formula_unit": 2.0, "dimensions_of_bonding": 3, "is_polar": false, "nearest_neighbours_Å": {"Rh–O": 1.95, "Ga–O": 1.96, "Ca–O": 2.3}, "neighbours": {"Ca": "8 O at 2.30 to 2.67 Å [1 more O at 3.10 Å]", "Ga": "6 O (2 at 1.96, 2 at 1.98 and 2 at 1.99 Å) [GaO₆ octahedron]", "Rh": "6 O (2 at 1.95, 2 at 1.96 and 2 at 1.97 Å) [RhO₆ octahedron]", "O1": "1 Ga at 1.96 Å, 1 Rh at 1.96 Å (Ga–O–Rh 152°) and 2 Ca at 2.30 and 2.38 Å", "O2": "1 Rh at 1.95 Å, 1 Ga at 1.99 Å (Rh–O–Ga 152°) and 3 Ca (1 at 2.34, 1 at 2.56 and 1 at 2.64 Å)", "O3": "1 Rh at 1.97 Å, 1 Ga at 1.98 Å (Rh–O–Ga 151°) and 3 Ca (1 at 2.33, 1 at 2.54 and 1 at 2.67 Å)"}, "shortest_distances_of_other_pairs_Å": {"Ca–Ga": 3.09, "Ca–Rh": 3.1, "Ca–Ca": 3.74, "Ga–Rh": 3.8}, "lowest_mixture_of_other_formulas": [{"formula": "Ca5Rh3O12", "space_group": "P-62m", "share_of_atoms": 0.5, "formation_energy_eV_per_atom": -2.113, "structure_is_from": "our own calculations"}, {"formula": "CaGa2O4", "space_group": "Pna2_1", "share_of_atoms": 0.35, "formation_energy_eV_per_atom": -2.459, "structure_is_from": "the Materials Project"}, {"formula": "CaRhO3", "space_group": "Cmcm", "share_of_atoms": 0.125, "formation_energy_eV_per_atom": -1.919, "structure_is_from": "the Materials Project"}, {"formula": "O2", "space_group": "C2/m", "share_of_atoms": 0.025, "formation_energy_eV_per_atom": -0.028, "structure_is_from": "the Materials Project"}], "energy_above_that_mixture_meV_per_atom": 37}, "notes_on_the_results": {"notes": ["Through its 8 O, Ca shares faces with 1 Ga and 1 Rh, edges with 4 Ca, 2 Ga and 2 Rh, and corners with 6 Ca, 1 Ga and 1 Rh. Through its 6 O, Ga shares faces with 2 Ca, edges with 4 Ca, and corners with 2 Ca and 6 Rh. Through its 6 O, Rh shares faces with 2 Ca, edges with 4 Ca, and corners with 2 Ca and 6 Ga.", "The magnetic order is undecided, since the lowest states are too close to rank with confidence."]}, "run_times": {"relaxation_and_ground_state": ["The learned potential PET-MAD, first guess at the structure, which DFT may not use (20 atoms): 14 s on 4 vCPUs (Intel Xeon).", "r²SCAN single point, 2 runs (20 atoms): 12 s (108 k-points, light settings) and 16 s (36 k-points, spin-polarised) on 4 vCPUs (AMD EPYC).", "r²SCAN single point, 14 runs (spin-polarised): from 12 s (20 atoms, 108 k-points, light settings) to 83 s (80 atoms, 36 k-points, light settings) on 16 vCPUs (AMD EPYC), summing to 8.4 min.", "r²SCAN relaxation, 2 runs (20 atoms, 200 k-points, spin-polarised): 52 s (8 steps) and 95 s (10 steps) on 16 vCPUs (AMD EPYC).", "r²SCAN single point with band energies, 2 runs (20 atoms, 392 k-points, spin-polarised): 35 s (bands at 10 k-points) and 53 s (bands at 260 k-points) on 16 vCPUs (AMD EPYC).", "Together these used 3.3 vCPU-hours."]}}